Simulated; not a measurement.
{"fragment": "CH2NC", "formula": "C2H2N", "face": "CoSi₂(111)", "about": "Part of a network of reactions for the thermal atomic layer deposition of CoSi2 on itself. The slab was cut from the crystal at rev-vdW-DF2's lattice (a = 5.349 Å), and is 10.7 Å thick, with its lowest 50% of atoms held and Si outermost. In rev-vdW-DF2 it had the lowest surface energy of 18 endings of 9 low-index faces that aren't polar, each in its smallest cell, at chemical potentials midway between those of the film's equilibria with its two neighbouring solids. In rev-vdW-DF2's tests of this slab with Cl, CO and an adatom, a finer k-mesh than the energies' moved an energy of adsorption by up to 0.02 eV (1.6%), a wider cell (where the site was the same) by 0.01 eV (1.2%), and more held layers by 0.09 eV (7.5%), where the percentages are of those energies' mean size.", "method": "Plane-wave PAW DFT. rev-vdW-DF2 made the structures and vibrations, from starts that learned potentials proposed, and r²SCAN+rVV10, optB88-vdW and RPBE are single points on those structures. optB88-vdW is close kin to rev-vdW-DF2, so their agreement shows little, and RPBE has no dispersion, so it binds large fragments too weakly. A star marks what is adsorbed. Each fragment is alone in its cell on a clean face, where a film that grows is crowded and rough. Energies are electronic, with no zero-point energy unless they say so. The slab is Co36Si72, with its lowest 54 atoms held, in a cell of 1.12 nm² by 27.5 Å, with a dipole correction. Its k-mesh is 2×2 shifted for structures and 3×3 shifted for energies, which are extrapolated from a Gaussian smearing of 0.2 eV. Each energy had a search for lower electronic states. rev-vdW-DF2's also tested for a magnet, and the other methods have spin only where it found one. Free molecules and solids were relaxed in rev-vdW-DF2 too, in cells and meshes of their own, and each method has one cutoff for them and the slab. Atoms count as bonded within 1.22 times the sum of their covalent radii plus 0.1 Å, and hollows of different stacking aren't told apart. Wavenumbers are with the slab held still, so by the reduced mass the stretch of a bond to one of its atoms is too low, by up to about half where that atom is much the lighter.", "search": "The learned potential PET-MAD relaxed 112 starts, which were made by docking it at random sites. It then tried 64 changes to the lowest. Another learned potential relaxed 144 more starts. DFT relaxed 3 of the proposed structures.", "known_errors": ["Against 9 binding energies of H, O and small molecules on Ru, Rh and Ir, derived from measurements, the mean absolute error was 0.33 eV (29% of the mean size) in rev-vdW-DF2, 0.49 (43%) in r²SCAN+rVV10, 0.33 (29%) in optB88-vdW and 0.29 (25%) in RPBE. In rev-vdW-DF2, all of them were too strong. RPBE's error is mostly that of NH₃ and two alkanes, which it binds too weakly or not at all. In rev-vdW-DF2, 7 differences between them of over 0.2 eV (0.61 on average) were 25% off, and 100% had the right sign. So rev-vdW-DF2 missed our pass mark (0.2 eV and 25%, with differences under 50% off and 85% right in sign). Trends between faces are barely tested. No measured case had a halogen, a precursor or a large ligand, or was on Mo or a compound.", "A random 75 early fragments were searched again, about three times as hard and from another seed. In rev-vdW-DF2 that found a state over 0.1 eV lower (3% of a mean formation energy) in 6 of them, by at most 0.8 eV. The larger ones among them had had about 50 to 65 starts on PET-MAD, where later ones have 112."], "first_starts_that_became_something_else_on_PET-MAD": {"cyclo[CCH2N]*": 1}, "formation_energy_eV": {"reaction": "2 CH4(g) + NH3(g) → CH2NC* + 4.5 H2(g)", "rev-vdW-DF2": 3.47, "r²SCAN+rVV10": 3.79, "optB88-vdW": 3.42, "RPBE": 4.32, "range": "0.90 eV, 24% of their mean size (0.37 eV without RPBE)", "signs": "agree"}, "in_rev-vdW-DF2": {"bonded": "C to 1 Co and 1 Si; C to 1 Si", "bonds_to_the_slab_Å": {"C1–Si(s)": [1.88], "C1–Co(s)": [1.95], "C3–Si(s)": [1.96]}, "own_bonds_Å": {"C1–N2": 1.24, "N2–C3": 1.45, "C3–H4": 1.1, "C3–H5": 1.1}, "bader_charge_e": -1.28, "bader_charges_e": {"C1": -0.01, "N2": -1.14, "C3": -0.23, "H4": 0.05, "H5": 0.05}, "work_function_eV": {"clean": 5.15, "with_it": 5.02}, "d_band_centre_of_the_bonded_atoms_when_clean_eV": -1.26, "largest_move_of_a_slab_atom_Å": 0.18, "poses_and_their_eV_above_it_on_the_structures_mesh": [["C to 1 Co and 1 Si; C to 1 Si", 0.0], ["C to 1 Co and 2 Si; C to 1 Si", 0.3]], "structure_Å": "C1 0.00 0.00 1.12; N2 0.06 0.78 2.09; C3 0.86 1.99 2.02; H4 0.40 2.79 2.62; H5 1.88 1.80 2.39; Co(s) 0.87 0.07 -0.62; Si(s) -1.14 -1.12 0.13; Si(s) 0.92 2.33 0.09"}, "run_times": ["a search for a fragment's poses with the learned potential PET-MAD (113 atoms): 478 s on 16 vCPUs (AMD EPYC).", "relaxations with a learned potential, and not DFT (113 atoms): 22 s on one shared H100.", "rev-vdW-DF2 relaxation of a slab, 4 runs (108 to 113 atoms): 32 to 259 s each on 16 vCPUs (AMD EPYC, Intel Xeon).", "rev-vdW-DF2 single point on a slab, with a search for lower electronic states, 3 runs (108 to 113 atoms): 19 to 434 s each on 16 vCPUs (AMD EPYC).", "r²SCAN+rVV10 single point on a slab, with a search for lower electronic states, 2 runs (108 to 113 atoms): 115 to 297 s each on 16 vCPUs (AMD EPYC).", "optB88-vdW single point on a slab, with a search for lower electronic states, 2 runs (108 to 113 atoms): 45 to 93 s each on 16 vCPUs (AMD EPYC).", "RPBE single point on a slab, with a search for lower electronic states, 2 runs (108 to 113 atoms): 34 to 38 s each on 16 vCPUs (AMD EPYC).", "rev-vdW-DF2 force constants of an adsorbate by finite differences in the DFT code (113 atoms): 650 s on 16 vCPUs (AMD EPYC)."]}